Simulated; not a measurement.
{"formula": "SrMg2PtSi", "space_group": "I4mm", "property": "relaxed structure and formation energy", "method": {"name": "r²SCAN", "program": "our DFT code", "known_error": "On alloys and other crystals with few anions or none in our tests, it missed measured formation enthalpies by 0.05 eV per atom and volumes by 1.5% on average. Its competing phases and elements may have used any of our builds. Put on one zero, their energies agreed within 0.13 meV per atom in nine of ten, but about one magnetic run in fifty ended in another state."}, "notes": ["A learned potential took the relaxation's first steps, and DFT finished it. No distortion of lower symmetry was looked for, except any that an order of spins or orbitals brings, so the crystal may be unstable against one.", "The values with spin–orbit coupling rest on a further run, with no atom moved. All the others leave it out. In our tests on six compounds, our DFT code and VASP differed by 0.01 eV per atom on average in the coupling's effect on the formation energy.", "The hull is built from a list of measured and predicted phases of these elements, in the same method. Most of those were relaxed by a learned potential and then loosely by DFT, which in a few left the potential's cell as it was.", "In our tests the cohesive energies of 22 transition metals missed by 0.4 eV per atom on average, and a compound carries its elements' errors in proportion.", "The states at the Fermi level are averaged over about 0.1 eV.", "The formation energy is relative to fcc Sr (ferromagnetic in r²SCAN, unlike the real metal; the moments lower that metal by about 8 meV per Sr atom), hcp Mg, fcc Pt and diamond Si.", "Our list of phases has no other structure of this formula, so none was compared."], "values": {"formation_energy_eV_per_atom": -0.652, "energy_above_hull_meV_per_atom": 68, "cohesive_energy_eV_per_atom": 3.76, "band_gap_eV": 0.0, "states_at_fermi_level_per_eV_per_atom": 0.35, "unenhanced_sommerfeld_coefficient_mJ_per_K2_per_mol_of_atoms": 0.82, "density_g_per_cm3": 5.39, "volume_Å3_per_atom": 22.15, "magnetic_order": "none", "formation_energy_with_spin_orbit_eV_per_atom": -0.636, "band_gap_with_spin_orbit_eV": 0.0, "states_at_fermi_level_with_spin_orbit_per_eV_per_atom": 0.36, "dimensions_of_bonding": 3, "is_polar": true, "nearest_neighbours_Å": {"Pt–Si": 2.37, "Mg–Pt": 2.72, "Sr–Si": 3.34}, "neighbours": {"Sr": "4 Si at 3.34 Å, 4 Pt at 3.40 Å and 8 Mg (4 at 3.54 and 4 at 3.59 Å)", "Mg": "2 Pt at 2.72 Å, 2 Si at 2.77 Å, 4 Mg at 3.15 Å and 4 Sr (2 at 3.54 and 2 at 3.59 Å) [distorted cuboctahedron]", "Pt": "1 Si at 2.37 Å, 4 Mg at 2.72 Å and 4 Sr at 3.40 Å", "Si": "1 Pt at 2.37 Å, 4 Mg at 2.77 Å and 4 Sr at 3.34 Å"}, "lowest_mixture_of_other_formulas": [{"formula": "Mg3Pt", "space_group": "P6_3cm", "share_of_atoms": 0.4, "formation_energy_eV_per_atom": -0.62, "structure_is_from": "the Materials Project"}, {"formula": "SrMgSi", "space_group": "P4/nmm", "share_of_atoms": 0.3, "formation_energy_eV_per_atom": -0.477, "structure_is_by_analogy": true}, {"formula": "SrPtSi", "space_group": "P2_13", "share_of_atoms": 0.3, "formation_energy_eV_per_atom": -1.095, "structure_is_from": "the Materials Project"}], "energy_above_that_mixture_meV_per_atom": 68}, "structure": {"cell": {"a": 4.459, "c": 11.138}, "sites": [["Sr", "2a", 0, 0, 0], ["Mg", "4b", 0, 0.5, 0.2469], ["Pt", "2a", 0, 0, 0.387], ["Si", "2a", 0, 0, 0.5998]], "relaxed_in": "r²SCAN", "before_relaxation": {"source": "a calculated one from the Open Quantum Materials Database", "space_group": "I4mm", "cell": {"a": 4.468, "c": 11.216}, "sites": [["Sr", "2a", 0, 0, 0], ["Mg", "4b", 0, 0.5, 0.247], ["Pt", "2a", 0, 0, 0.3874], ["Si", "2a", 0, 0, 0.6004]]}}, "notes_on_the_results": {"notes": ["No moments survive from a start with parallel spins."]}, "run_times": {"relaxation_and_ground_state": ["The learned potential PET-MAD, first guess at the structure, which DFT may not use (5 atoms): 18 s on 4 vCPUs (AMD EPYC).", "Our DFT code, r²SCAN single point, 4 runs (5 atoms): from 6 s (288 k-points, light settings) to 12 s (864 k-points) on 4 vCPUs (AMD EPYC), summing to 36 s.", "Our DFT code, r²SCAN relaxation (5 atoms, 400 k-points, 5 steps): 15 s on 4 vCPUs (AMD EPYC).", "Our DFT code, r²SCAN single point with band energies (5 atoms, 400 k-points, bands at 184 k-points): 18 s on 4 vCPUs (AMD EPYC).", "Our DFT code, r²SCAN single point with density of states (5 atoms, 243 k-points, 1,944-point k-mesh for the density of states): 13 s on 4 vCPUs (AMD EPYC).", "Our DFT code, r²SCAN+SOC single point with density of states (5 atoms, 243 k-points, 1,944-point k-mesh for the density of states): 17 s on 16 vCPUs (AMD EPYC).", "Together these used 11 vCPU-minutes."]}}